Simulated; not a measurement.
{"formula": "Y2AuGa3", "space_group": "Cm", "property": "magnetic ground state among collinear orders", "method": {"name": "r²SCAN", "program": "dft", "known_error": "On metals with no moment on V to Ni or in an f shell in our tests, it told rightly whether a magnet has a net moment or is an antiferromagnet in 4 of 7, gave moments to 7 of 18 that have no magnetic order, and made weak magnets' moments several times too large. Its competing phases and elements may have used any of our builds. Put on one zero, their energies agreed within 0.13 meV per atom in nine of ten, but about one magnetic run in fifty ended in another state."}, "notes": ["The moments are spins alone, and a site's is that within a sphere whose radius is about 0.4 of its atom's shortest bond.", "A label such as Y1 counts that element's sites, in the structure's order.", "The values with spin–orbit coupling rest on a further run, with no atom moved and the spins started along c. All the others leave it out.", "The polarisation is averaged over about 0.1 eV."], "caution": "Some of these results are doubtful; see the notes after them.", "values": {"magnetic_order": "ferromagnetic", "kind_of_order_is_decided_in_this_method": false, "net_moment_μB_per_formula_unit": 0.43, "magnetisation_T": 0.041, "site_moments_μB": {"Y1": 0.09, "Y2": 0.08}, "spin_polarisation_at_fermi_level_percent": 45, "with_spin_orbit": {"net_spin_moment_μB_per_formula_unit": 0.38}, "without_it_on_the_same_k_points": {"net_spin_moment_μB_per_formula_unit": 0.38}, "list_of_orders": [{"order": "parallel spins", "energy_meV_per_magnetic_atom": 0}, {"order": "no moments", "energy_meV_per_magnetic_atom": 3.0}]}, "structure": {"cell": {"a": 10.425, "b": 4.439, "c": 7.218, "beta": 133.01}, "sites": [["Y", "2a", 0, 0, 0], ["Y", "2a", 0.0718, 0, 0.5785], ["Au", "2a", 0.3665, 0, 0.5767], ["Ga", "2a", 0.3714, 0, 0.1712], ["Ga", "2a", 0.6942, 0, 0.3958], ["Ga", "2a", 0.6983, 0, 0.9921]], "relaxed_in": "r²SCAN", "starting_structure": "a calculated one from the Alexandria database"}, "ground_state": {"method": "r²SCAN", "program": "dft", "energy_above_hull_meV_per_atom": 40}, "notes_on_the_results": {"notes": ["By their coarse meshes of k-points, the list's energies can be several meV off.", "Another structure of this formula, one built by analogy with a form of Y₂AgGa₃, in space group P3m1, lies 11 meV per atom below the crystal.", "The magnetic order is undecided, since the lowest states are too close to rank with confidence. One of them has no moments, and the values are for another. DFT often gives a metal weak moments that the real one lacks, so this one's may not be real.", "This is the lowest state found from seven collinear starts. The list's distances and energies, per Y, are from rougher runs with fewer k-points, on the structure relaxed from parallel spins. With the two compared states relaxed and with the full k-points, the best other state lies 3.8 meV per Y higher."]}}